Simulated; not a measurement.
{"formula": "RbSrMnO4", "space_group": "P2_12_12_1", "property": "magnetic ordering temperature, exchange couplings and magnons", "method": {"name": "r²SCAN+U (U = 1.7 eV on Mn) fit to collinear orders' energies, with a classical Monte Carlo", "program": "The DFT code and UppASD 6.0.2", "known_error": "On oxides and fluorides with a U it was mostly too low, and came within a quarter of the measured ordering temperature for 7 of 9 in our first test but only 1 of 11 in a second, where it gave 0.1 to 2 times the measured one, and it was far too high for a ferromagnetic iodide."}, "notes": ["These values belong to the calculated collinear order, which may well not be the real one, and another order would have others.", "The couplings are from the energies of collinear orders, with the relaxed crystal held. 14 runs were made, in cells of up to 56 atoms. The k-meshes have 12 to 24 points.", "The model leaves out anisotropy, which can hold a collinear order against a small gain.", "The Curie–Weiss temperature is much rougher than an ordering temperature, and can have the wrong sign where couplings compete.", "A coupling's neighbours are the number of such pairs that an atom of its first site has, on average.", "With the same couplings, quantum spins S would have mean-field and Curie–Weiss temperatures (S + 1)/S times as large as these classical ones.", "With a U the couplings and magnons may still be too strong. Classical spins order too low, which can hide that in the temperature.", "The remaining notes are on the crystal's structure and ground state.", "In our tests on oxides, the gap in r²SCAN with a U missed measured ones by 0.5 eV on average, and was about as often too wide as too narrow.", "r²SCAN+U can choose the wrong magnetic order, or give one to a crystal that really has none."], "caution": "The crystal's structure or ground state is in some doubt; see the notes after the results.", "values": {"curie_temperature_K": null, "mean_field_temperature_K": null, "curie_weiss_temperature_K": 4.0, "model_keeps_the_order": false, "magnon_bandwidth_meV": null, "mean_spins_with_what_they_induce_μB": {"Mn": 2.0}, "chief_couplings": [{"pair": "Mn–Mn", "distance_Å": 4.77, "neighbours": 2, "J_meV": -0.24}, {"pair": "Mn–Mn", "distance_Å": 5.05, "neighbours": 2, "J_meV": -0.13}, {"pair": "Mn–Mn", "distance_Å": 5.35, "neighbours": 2, "J_meV": 0.05}, {"pair": "Mn–Mn", "distance_Å": 5.68, "neighbours": 2, "J_meV": 0.22}, {"pair": "Mn–Mn", "distance_Å": 5.83, "neighbours": 2, "J_meV": 0.11}, {"pair": "Mn–Mn", "distance_Å": 5.88, "neighbours": 2, "J_meV": 0.19}, {"pair": "Mn–Mn", "distance_Å": 7.57, "neighbours": 2, "J_meV": 0.32}]}, "structure": {"cell": {"a": 5.829, "b": 7.583, "c": 9.947}, "sites": [["Rb", "4a", 0.0094, 0.0971, 0.0828], ["Sr", "4a", 0.0191, 0.2511, 0.6958], ["Mn", "4a", 0.0165, 0.5255, 0.0826], ["O", "4a", 0.0075, 0.4409, 0.9246], ["O", "4a", 0.0754, 0.7415, 0.0656], ["O", "4a", 0.2332, 0.9863, 0.3354], ["O", "4a", 0.2439, 0.4445, 0.1692]], "relaxed_in": "r²SCAN+U (U = 1.7 eV on Mn)", "starting_structure": "a guess, made by putting other elements into another crystal's structure, and relaxing or resizing it with learned potentials"}, "ground_state": {"method": "r²SCAN+U", "program": "dft", "energy_above_hull_meV_per_atom": 0, "magnetic_order": "ferromagnetic", "kind_of_order_is_decided_in_this_method": false}, "notes_on_the_results": {"notes": ["They are fitted to E = −Σ J e·e over pairs of unit vectors, so a positive J favours parallel spins. There are 7 couplings, out to 7.6 Å, which take in those of longer bonds. The fit misses the energies by 0.01 meV per spin, where those energies span 1.2 meV per spin.", "All of one atom's couplings add up to: Mn +1.03 meV.", "Cooled in UppASD, the model ends in a spiral with a period of about 7.3 Å, 0.14 meV per spin below this order. That gain is 21.4% of the cooled state's energy. In that state the Mn–Mn pairs at 4.77 Å that are parallel in this order have a mean cosine of −0.77, and the Mn–Mn pairs at 5.05 Å that are parallel in this order have a mean cosine of −0.79.", "In a classical Monte Carlo (UppASD) the cooled state orders at 2.7 K, against 5.1 K in mean field. Since that state isn't the collinear order that was calculated, neither of its temperatures is given as a value.", "The remaining notes are on the crystal's structure and ground state.", "The magnetic order is undecided, since the lowest states are too close to rank with confidence.", "The gap depends on the order: in r²SCAN+U and on the same k-points, another state, with opposed spins and no net moment, has a gap that is 0.13 eV wider."]}, "run_times": {"this_property": ["r²SCAN+U single point, 13 runs (spin-polarised): from 12 s (28 atoms, 24 k-points) to 54 s (56 atoms, 16 k-points) on 16 vCPUs, summing to 7.0 min.", "r²SCAN+U single point (28 atoms, 24 k-points, spin-polarised): 60 s on 4 vCPUs (Intel Xeon).", "UppASD, classical Heisenberg Monte Carlo temperature scan with the model's ground state (4 spins and 28 couplings per cell, supercells of some thousands of spins): 41 s on 16 vCPUs (AMD EPYC).", "Together these used 2.1 vCPU-hours."]}}